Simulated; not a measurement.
{"formula": "Na2SrThF8", "space_group": "I-4m2", "property": "effective masses", "method": {"name": "r²SCAN without spin–orbit coupling or phonons, as the bare bands' conductivity masses, averaged over each edge's carriers at 300 K", "program": "The DFT code and BoltzTraP2 26.3.1"}, "notes": ["A carrier's mass is the harmonic mean over directions.", "The distance to the next band is the least at one k-point, among the states within 0.1 eV of the edge.", "A density-of-states mass gives the effective density of states at 300 K, and can lie under the conductivity mass where a band isn't parabolic.", "In reality an actinide's 5f bands are much changed by spin–orbit coupling and by correlation, which are left out, so the figures for any edge that is made of them are only a rough guide.", "The remaining notes are on the crystal's structure and ground state.", "The gap of a halide in r²SCAN is typically 25 to 35% too narrow, by our tests."], "caution": "Some of these results are doubtful; see the notes after them.", "values": {"electron_mass_mₑ": 2.2, "electron_masses_by_direction_mₑ": {"in the ab plane": 2.1, "along c": 2.7}, "electron_density_of_states_mass_mₑ": 1.4, "effective_density_of_conduction_states_at_300_K_per_cm3": 4.3e+19, "conduction_bottom_at": "Γ", "distance_to_the_next_conduction_band_eV": 0.02, "hole_mass_mₑ": 4.7, "hole_masses_by_direction_mₑ": {"in the ab plane": 4.8, "along c": 4.4}, "hole_density_of_states_mass_mₑ": 4.6, "effective_density_of_valence_states_at_300_K_per_cm3": 2.4e+20, "valence_top_at": "Γ", "distance_to_the_next_valence_band_eV": 0.04}, "structure": {"cell": {"a": 5.6, "c": 11.313}, "sites": [["Na", "2a", 0, 0, 0], ["Na", "2c", 0, 0.5, 0.25], ["Sr", "2b", 0, 0, 0.5], ["Th", "2d", 0, 0.5, 0.75], ["F", "16j", 0.2409, 0.2605, 0.6303]], "relaxed_in": "r²SCAN", "starting_structure": "a calculated one from the Alexandria database"}, "ground_state": {"method": "r²SCAN", "program": "dft", "energy_above_hull_meV_per_atom": 9, "magnetic_order": "none"}, "notes_on_the_results": {"on_the_method": {"known_error": "We have no test on bands as narrow as its holes', whose masses depend strongly on the functional, and whose real carriers often hop as small polarons."}}, "run_times": {"this_property": ["r²SCAN single point with band energies, 2 runs (12 atoms, 75 k-points): 15 s (bands at 38 k-points) and 22 s (bands at 78 k-points) on 4 vCPUs (Intel Xeon).", "r²SCAN single point with band energies, 3 runs (12 atoms, 75 k-points): from 20 s (bands at 165 k-points) to 30 s (bands at 320 k-points) on 16 vCPUs (Intel Xeon), summing to 74 s.", "BoltzTraP2, band interpolation and Boltzmann transport (12 atoms, 16 bands, 253 irreducible k-points): 8 s on 4 vCPUs (AMD EPYC).", "Together these used 23 vCPU-minutes."]}}